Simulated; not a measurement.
{"formula": "HfTiAg4", "space_group": "P4/mmm", "property": "electric field gradients and quadrupole couplings", "method": {"name": "r²SCAN", "program": "dft", "known_error": "In our tests on 74 crystals, none a known magnet or with a U, 83 quadrupole couplings lay typically 10% from the measured ones, but small ones can be far off, and in four salts with nearly degenerate d orbitals Fe's Mössbauer splittings were mostly 1.6 to 3 times too large."}, "notes": ["The gradients are for atoms at rest. Vzz is the tensor's principal value of largest size. A coupling is the size of eQVzz/h, for the isotope's tabulated quadrupole moment Q (Stone, IAEA, INDC(NDS)-0833, 2021). A site's number counts its element's sites in the structure's order.", "Spin–orbit coupling is left out, which can move the gradients at and beside Hf. In our tests it moved some heavy elements' by next to nothing, and Bi's in Bi₂Se₃ by over half.", "The gradients are those of the magnetic state, whose order, uneven filling of the orbitals or slight distortion can give a site a gradient or an asymmetry that the structure's symmetry forbids. Where it makes a site's atoms differ, the largest is given. An NQR line leaves out the hyperfine field of that order, which would split it.", "The remaining notes are on the crystal's structure and ground state.", "r²SCAN can give a metal moments that are too large, or that the real one lacks, and can choose the wrong order."], "caution": "Some of these results are doubtful; see the notes after them.", "values": {"sites": {"Hf": {"Vzz_1e21_V_per_m2": 10.6, "asymmetry": 0.0, "isotope": "177Hf", "quadrupole_coupling_size_MHz": 862, "highest_NQR_line_MHz": 185}, "Ti": {"Vzz_1e21_V_per_m2": 2.57, "asymmetry": 0.0, "Vzz_axis": "along c (towards a neighbouring Ag)", "isotope": "49Ti", "quadrupole_coupling_size_MHz": 15.4, "highest_NQR_line_MHz": 3.29}, "Ag1": {"Vzz_1e21_V_per_m2": -2.85, "asymmetry": 0.0}, "Ag2": {"Vzz_1e21_V_per_m2": 0.01}}}, "structure": {"cell": {"a": 3.459, "c": 8.892}, "sites": [["Hf", "1a", 0, 0, 0], ["Ti", "1d", 0.5, 0.5, 0.5], ["Ag", "2g", 0, 0, 0.3366], ["Ag", "2h", 0.5, 0.5, 0.1757]], "relaxed_in": "r²SCAN", "starting_structure": "a calculated one from the Open Quantum Materials Database"}, "ground_state": {"method": "r²SCAN", "program": "dft", "energy_above_hull_meV_per_atom": 90, "magnetic_order": "ferromagnetic"}, "notes_on_the_results": {"notes": ["At Hf, Ag1 and Ag2, a coarser mesh of k-points may change the gradient by up to a quarter, or by 0.04 × 10²¹ V/m² where it is small.", "At Ag2 the asymmetry comes out as 0.00. Only Vzz is given as a value, and it shows only that the gradient is near zero, since in a metal so small a one may be mostly the k-mesh's noise."]}, "run_times": {"this_property": ["r²SCAN single point with electric field gradients, 2 runs (6 atoms, spin-polarised): 19 s (1,620 k-points) and 50 s (3,888 k-points) on 16 vCPUs (AMD EPYC)."]}}